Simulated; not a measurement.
{"formula": "Ac3Ru2O10", "space_group": "C2/m", "property": "relaxed structure and formation energy", "method": {"name": "r²SCAN", "program": "dft", "known_error": "On oxides and halides in our tests, it missed measured formation enthalpies by 0.07 eV per atom and volumes by 1% on average."}, "notes": ["A learned potential took the relaxation's first steps, and DFT finished it. No distortion of lower symmetry was looked for, except any that an order of spins or orbitals brings, so the crystal may be unstable against one.", "The values with spin–orbit coupling rest on a further run, with no atom moved and the spins started along c. All the others leave it out.", "The hull is built from a list of measured and predicted phases of these elements, in the same method. Most of those were relaxed by a learned potential and then loosely by DFT, which in a few left the potential's cell as it was.", "In our tests the cohesive energies of 22 transition metals missed by 0.4 eV per atom on average, and a compound carries its elements' errors in proportion.", "A label such as Ac1 counts that element's sites, in the structure's order.", "The formation energy is relative to fcc Ac, hcp Ru and O₂ molecules.", "Our list of phases has no other structure of this formula, so none was compared.", "Actinium has no stable isotope, so this crystal is radioactive.", "Without a U, r²SCAN can turn an insulating oxide or halide with moments into a metal.", "The magnetic orders were compared without spin–orbit coupling, which is strong on Ru, and can change which is lowest.", "r²SCAN can give a metal moments that are too large, or that the real one lacks, and can choose the wrong order."], "caution": "Some of these results are doubtful; see the notes after them.", "structure": {"cell": {"a": 8.045, "b": 8.129, "c": 7.144, "beta": 115.66}, "sites": [["Ac", "2a", 0, 0, 0], ["Ac", "4h", 0, 0.2565, 0.5], ["Ru", "4i", 0.3622, 0, 0.8187], ["O", "4i", 0.0984, 0, 0.7185], ["O", "4i", 0.317, 0, 0.5269], ["O", "4i", 0.3649, 0, 0.096], ["O", "8j", 0.1389, 0.268, 0.211]], "relaxed_in": "r²SCAN", "before_relaxation": {"source": "a guess, made by putting other elements into another crystal's structure, and relaxing or resizing it with learned potentials", "space_group": "C2/m", "cell": {"a": 8.014, "b": 8.078, "c": 7.055, "beta": 116.35}, "sites": [["Ac", "2a", 0, 0, 0], ["Ac", "4h", 0, 0.2545, 0.5], ["Ru", "4i", 0.3708, 0, 0.825], ["O", "4i", 0.1013, 0, 0.7209], ["O", "4i", 0.3183, 0, 0.5293], ["O", "4i", 0.3659, 0, 0.1029], ["O", "8j", 0.1406, 0.2633, 0.2071]]}}, "values": {"formation_energy_eV_per_atom": -2.457, "energy_above_hull_meV_per_atom": 0, "cohesive_energy_eV_per_atom": 5.9, "band_gap_eV": 0.0, "states_at_fermi_level_per_eV_per_atom": 0.25, "unenhanced_sommerfeld_coefficient_mJ_per_K2_per_mol_of_atoms": 0.58, "density_g_per_cm3": 8.23, "volume_Å3_per_atom": 14.04, "magnetic_order": "antiferromagnetic", "kind_of_order_is_decided_in_this_method": true, "net_moment_μB_per_formula_unit": 0.0, "formation_energy_with_spin_orbit_eV_per_atom": -2.455, "band_gap_with_spin_orbit_eV": 0.0, "states_at_fermi_level_with_spin_orbit_per_eV_per_atom": 0.25, "dimensions_of_bonding": 3, "is_polar": false, "nearest_neighbours_Å": {"Ru–O": 1.9, "Ac–O": 2.46}, "neighbours": {"Ac1": "8 O (2 at 2.46, 4 at 2.61 and 2 at 2.71 Å) [AcO₈ cube; 2 more O at 3.52 Å]", "Ac2": "12 O (8 at 2.52 to 2.75 and 4 at 3.23 to 3.27 Å) [distorted AcO₁₂ cuboctahedron]", "Ru": "6 O at 1.90 to 2.01 Å and 1 Ru at 2.58 Å [RuO₆ octahedron, angles 84 to 99°]", "O1 and O4": "1 Ru at 1.90 to 1.92 Å and 3 Ac at 2.46 to 2.75 Å", "O2": "1 Ru at 1.95 Å and 2 Ac at 2.52 Å", "O3": "2 Ru at 1.97 and 2.01 Å (81° apart) and 3 Ac (1 at 2.71 and 2 at 3.27 Å)"}, "shortest_distances_of_other_pairs_Å": {"Ac–Ru": 3.5, "Ac–Ac": 3.96}, "lowest_mixture_of_other_formulas": [{"formula": "Ac2RuO6", "space_group": "P2_1/c", "share_of_atoms": 0.75, "formation_energy_eV_per_atom": -2.545, "structure_is_from": "Alexandria"}, {"formula": "Ac4Ru6O19", "space_group": "I23", "share_of_atoms": 0.242, "formation_energy_eV_per_atom": -2.134, "structure_is_by_analogy": true}, {"formula": "O2", "space_group": "C2/m", "share_of_atoms": 0.008, "formation_energy_eV_per_atom": -0.028, "structure_is_from": "the Materials Project"}], "energy_above_that_mixture_meV_per_atom": -32}, "notes_on_the_results": {"notes": ["The states at the Fermi level are averaged over about 0.1 eV. Its bands overlap so little that this average may be what gives it most of them, so they and the Sommerfeld coefficient are only rough.", "Through its 8 O, Ac1 shares edges with 8 Ac and 2 Ru, and corners with 6 Ru. Through its 12 O, Ac2 shares faces with 4 Ac and 4 Ru, edges with 4 Ac, and corners with 4 Ac and 2 Ru. Through its 6 O, Ru shares faces with 4 Ac, edges with 1 Ac and 1 Ru, and corners with 5 Ac.", "The relaxed crystal is itself among the listed phases, one built by analogy with a form of La₃Os₂O₁₀.", "It has no gap, as the valence and conduction bands overlap, by at least 0.03 eV.", "With spin–orbit coupling it has no gap, as the valence and conduction bands touch. Without it there is none, as they overlap by at least 0.03 eV."]}, "run_times": {"relaxation_and_ground_state": ["The learned potential PET-MAD, first guess at the structure, which DFT may not use (15 atoms): 12 s on 4 vCPUs (AMD EPYC).", "r²SCAN single point, 2 runs (15 atoms): 20 s (100 k-points, light settings) and 87 s (45 k-points, spin-polarised) on 4 vCPUs (Intel Xeon).", "r²SCAN single point, 18 runs (spin-polarised): from 10 s (15 atoms, 96 k-points, light settings) to 2.5 min (30 atoms, 216 k-points) on 16 vCPUs, summing to 13 min.", "r²SCAN relaxation, 3 runs (spin-polarised): from 3.3 min (15 atoms, 192 k-points, 11 steps) to 12 min (30 atoms, 100 k-points, 8 steps) on 16 vCPUs, summing to 24 min.", "r²SCAN single point with band energies, 3 runs (30 atoms, 216 k-points, spin-polarised): from 2.0 min (bands at 152 k-points) to 3.9 min (bands at 39 k-points) on 16 vCPUs, summing to 9.0 min.", "r²SCAN single point with density of states (30 atoms, 48 k-points, 384-point k-mesh for the density of states, spin-polarised): 2.0 min on 16 vCPUs (Intel Xeon).", "r²SCAN+SOC single point with density of states (30 atoms, 48 k-points, 384-point k-mesh for the density of states): 48 min on 16 vCPUs (Intel Xeon).", "r²SCAN+SOC single point with band energies (30 atoms, 48 k-points, bands at 10 k-points): 13 min on 16 vCPUs (Intel Xeon).", "Together these used 29 vCPU-hours."]}}